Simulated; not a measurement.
{"formula": "Ti2Mn2Rh2GaAl", "space_group": "P-4m2", "property": "altermagnetism and spin splitting", "method": {"name": "r²SCAN", "program": "dft", "known_error": "Its classing of a given order agreed with a second analysis for all 137 antiferromagnets in our tests, so it is as sure as the calculated order and structure."}, "notes": ["In the calculated order, spins are opposed in half of the Mn–Mn pairs at 4.27 Å and in half at 4.30 Å. The real crystal's pattern can be another.", "The remaining notes are on the crystal's structure and ground state.", "r²SCAN can choose the wrong magnetic order, or give one to a crystal that really has none."], "caution": "The crystal's structure or ground state is in some doubt; see the notes after the results.", "values": {"is_altermagnet": false, "largest_spin_moment_within_a_sphere_μB": 3.59, "best_other_order_less_best_altermagnet_meV_per_magnetic_atom": -24}, "structure": {"cell": {"a": 4.416, "c": 5.873}, "sites": [["Ti", "1a", 0, 0, 0], ["Ti", "1c", 0.5, 0.5, 0.5], ["Mn", "2g", 0, 0.5, 0.2477], ["Rh", "2g", 0, 0.5, 0.7469], ["Ga", "1b", 0.5, 0.5, 0], ["Al", "1d", 0, 0, 0.5]], "relaxed_in": "r²SCAN", "starting_structure": "a calculated one from the Open Quantum Materials Database"}, "ground_state": {"method": "r²SCAN", "program": "dft", "energy_above_hull_meV_per_atom": 54, "magnetic_order": "antiferromagnetic"}, "notes_on_the_results": {"notes": ["It isn't an altermagnet, since a translation takes one spin's atoms to the other's, which makes the two spins' bands the same at every k-point. Of the orders that were searched, the best altermagnet lies 24 meV per Mn higher. The two oppose about the same shares of the near pairs of spins, so a list of orders by those shares may show them as one.", "The remaining notes are on the crystal's structure and ground state.", "In its magnetic order, a distortion strains the crystal by up to 0.7%, which is averaged out in the structure that is given.", "Calculated moments can open a gap as narrow as this crystal's in one that is really a metal, as r²SCAN's do in TaSe₂, though a real gap may also be wider."]}}